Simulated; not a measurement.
{"formula": "Mg3RhPd2", "space_group": "P4/mmm", "property": "plasma frequency and Fermi velocity", "method": {"name": "r²SCAN", "program": "The DFT code and BoltzTraP2 26.3.1", "known_error": "In our tests on 28 metals, its plasma frequencies missed the measured ones by 13% in the median and were mostly too high, most of all in the magnets Fe and FeSn, at 1.7 and 2.6 times the measured."}, "notes": ["BoltzTraP2 interpolated the bands from 216 irreducible k-points. The sums over the Fermi surface are at 300 K, without spin–orbit coupling. The plasma frequency is Drude's, unscreened. All electrons are taken to have one mean free path λ, which isn't calculated. Correlations that make electrons heavier are left out."], "values": {"plasma_frequency_eV": 5.19, "rms_fermi_velocity_1e5_m_per_s": 7.72, "resistivity_times_mean_free_path_1e-16_ohm_m2": 15.6, "lowest_plasma_frequency_eV": 5.14, "highest_plasma_frequency_eV": 5.29, "resistivity_times_mean_free_path_along_best_axis_1e-16_ohm_m2": 15.0, "resistivity_times_mean_free_path_along_worst_axis_1e-16_ohm_m2": 16.9}, "structure": {"cell": {"a": 3.145, "c": 9.285}, "sites": [["Mg", "1a", 0, 0, 0], ["Mg", "2g", 0, 0, 0.3412], ["Rh", "1d", 0.5, 0.5, 0.5], ["Pd", "2h", 0.5, 0.5, 0.1678]], "relaxed_in": "r²SCAN", "starting_structure": "a calculated one from the Alexandria database"}, "ground_state": {"method": "r²SCAN", "program": "dft", "energy_above_hull_meV_per_atom": 9, "magnetic_order": "none"}, "notes_on_the_results": {"notes": ["The plasma frequency is 5.14 eV in the ab plane and 5.29 along c, with a root mean square of 5.19. On their own k-mesh, these sums have 0.26 states per eV and atom at the Fermi level.", "The resistivity times λ is 15.0 × 10⁻¹⁶ Ω m² in the ab plane and 16.9 along c, with a harmonic mean of 15.6.", "The remaining notes are on the crystal's structure and ground state.", "The crystal lies 9 meV per atom above another structure of this formula, one built by analogy with a form of Mg₃RhCd₂, in space group Cmmm."]}, "run_times": {"this_property": ["r²SCAN single point with band energies, 3 runs (6 atoms, 486 k-points): from 13 s (bands at 90 k-points) to 19 s (bands at 320 k-points) on 4 vCPUs (AMD EPYC), summing to 50 s.", "BoltzTraP2, band interpolation and Boltzmann transport, 2 runs (6 atoms): 12 s (6 bands, 90 irreducible k-points) and 16 s (7 bands, 216 irreducible k-points) on 4 vCPUs (AMD EPYC).", "Together these used 5.2 vCPU-minutes."]}}